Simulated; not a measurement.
{"formula": "Sr4SbI5", "space_group": "C2/m", "property": "relaxed structure and formation energy", "method": {"name": "r²SCAN+rVV10", "program": "our DFT code"}, "notes": ["A learned potential took the relaxation's first steps, and DFT finished it. No distortion of lower symmetry was looked for, except any that an order of spins or orbitals brings, so the crystal may be unstable against one.", "The values with spin–orbit coupling rest on a further run, with no atom moved. All the others leave it out. In our tests on six compounds, our DFT code and VASP differed by 0.01 eV per atom on average in the coupling's effect on the formation energy.", "The hull is built from a list of measured and predicted phases of these elements, in the same method. Most of those were relaxed by a learned potential and then loosely by DFT, which in a few left the potential's cell as it was.", "A label such as Sr1 counts that element's sites, in the structure's order.", "Our list of phases has no other structure of this formula, so none was compared.", "The gap of a halide in r²SCAN+rVV10 is typically 25 to 35% too narrow, by our tests."], "values": {"formation_energy_eV_per_atom": -1.807, "energy_above_hull_meV_per_atom": 8, "cohesive_energy_eV_per_atom": 3.59, "band_gap_eV": 1.8, "gap_is_direct": false, "least_direct_gap_eV": 1.83, "density_g_per_cm3": 4.24, "volume_Å3_per_atom": 43.38, "magnetic_order": "none", "formation_energy_with_spin_orbit_eV_per_atom": -1.793, "band_gap_with_spin_orbit_eV": 1.73, "least_direct_gap_with_spin_orbit_eV": 1.77, "dimensions_of_bonding": 3, "is_polar": false, "nearest_neighbours_Å": {"Sr–Sb": 3.23, "Sr–I": 3.27}, "neighbours": {"Sr1": "1 Sb at 3.23 Å and 5 I (2 at 3.27, 1 at 3.36 and 2 at 3.38 Å)", "Sr2": "2 Sb at 3.25 Å and 4 I (1 at 3.31, 2 at 3.39 and 1 at 3.40 Å)", "Sb": "6 Sr (2 at 3.23 and 4 at 3.25 Å) [octahedron, angles 86 to 94°]", "I1": "4 Sr at 3.39 Å", "I2": "4 Sr (1 at 3.36, 2 at 3.38 and 1 at 3.40 Å)", "I3": "3 Sr (2 at 3.27 and 1 at 3.31 Å)"}, "lowest_mixture_of_other_formulas": [{"formula": "Sr3SbI3", "space_group": "I4_132", "share_of_atoms": 0.7, "formation_energy_eV_per_atom": -1.76, "structure_is_from": "the Materials Project"}, {"formula": "SrI2", "space_group": "Pnma", "share_of_atoms": 0.3, "formation_energy_eV_per_atom": -1.944, "structure_is_from": "the Materials Project"}], "energy_above_that_mixture_meV_per_atom": 8}, "structure": {"cell": {"a": 20.51, "b": 4.753, "c": 9.249, "beta": 105.79}, "sites": [["Sr", "4i", 0.1637, 0, 0.1038], ["Sr", "4i", 0.4959, 0, 0.7586], ["Sb", "2a", 0, 0, 0], ["I", "2c", 0, 0, 0.5], ["I", "4i", 0.3319, 0, 0.1535], ["I", "4i", 0.3281, 0, 0.6488]], "relaxed_in": "r²SCAN+rVV10", "before_relaxation": {"source": "a calculated one from the Alexandria database", "space_group": "C2/m", "cell": {"a": 20.82, "b": 4.814, "c": 9.47, "beta": 104.26}, "sites": [["Sr", "4i", 0.1614, 0, 0.1009], ["Sr", "4i", 0.4988, 0, 0.7627], ["Sb", "2a", 0, 0, 0], ["I", "2c", 0, 0, 0.5], ["I", "4i", 0.3301, 0, 0.1465], ["I", "4i", 0.3333, 0, 0.6598]]}}, "notes_on_the_results": {"notes": ["Through its 5 I, Sr1 shares edges with 4 Sr, and corners with 5 Sr (Sr–I–Sr 86 to 174°). Through its 4 I, Sr2 shares an edge with 1 Sr, and corners with 9 Sr (Sr–I–Sr 86 to 180°). That count leaves out Sb.", "The formation energy is relative to fcc Sr (ferromagnetic in r²SCAN+rVV10, unlike the real metal; the moments lower that metal by about 8 meV per Sr atom), rhombohedral Sb and solid I₂.", "The relaxed crystal is itself among the listed phases, one from Alexandria.", "No moments survive from a start with parallel spins.", "The band gap is indirect, from Γ to the zone-boundary point k = (1, 0, 0). The least direct gap lies at the zone-boundary point k = (1, 0, 0). Here k is in the reciprocal axes of the conventional cell."], "on_the_method": {"known_error": "On compounds with a large volume per atom in our tests, it missed measured formation enthalpies by 0.06 eV per atom and volumes by 1.7% on average. Its competing phases and elements may have used any of our builds. Put on one zero, their energies agreed within 0.13 meV per atom in nine of ten, but about one magnetic run in fifty ended in another state."}}, "run_times": {"relaxation_and_ground_state": ["The learned potential PET-MAD, first guess at the structure, which DFT may not use (10 atoms): 10 s on 4 vCPUs (AMD EPYC).", "Our DFT code, r²SCAN+rVV10 single point, 2 runs (10 atoms): 10 s (15 k-points) and 21 s (24 k-points, spin-polarised) on 4 vCPUs (Intel Xeon).", "Our DFT code, r²SCAN+rVV10 relaxation, 2 runs (10 atoms): 14 s (96 k-points, 2 steps) and 15 s (24 k-points, 6 steps) on 16 vCPUs (Intel Xeon).", "Our DFT code, r²SCAN+rVV10 single point with band energies, 2 runs (10 atoms, 24 k-points): 9 s (bands at 37 k-points) and 16 s (bands at 74 k-points) on 16 vCPUs (Intel Xeon).", "Our DFT code, r²SCAN+rVV10+SOC single point with band energies (10 atoms, 15 k-points, bands at 11 k-points): 13 s on 16 vCPUs (Intel Xeon).", "Together these used 21 vCPU-minutes."]}}